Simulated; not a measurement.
{"formula": "MgMoFe4", "space_group": "F-43m", "property": "magnetic ground state among collinear orders", "method": {"name": "r²SCAN", "program": "dft", "known_error": "On metals of V to Ni other than oxides and halides in our tests, it told rightly whether a magnet has a net moment or is an antiferromagnet in 82 of 96, made strong magnets' net moments 14% too large on average, and gave moments to 13 of 22 that have no magnetic order. Its competing phases and elements may have used any of our builds. Put on one zero, their energies agreed within 0.13 meV per atom in nine of ten, but about one magnetic run in fifty ended in another state."}, "notes": ["The moments are spins alone, and a site's is that within a sphere whose radius is about 0.4 of its atom's shortest bond.", "The polarisation is averaged over about 0.1 eV.", "Moments that are too large can reverse the polarisation's sign, as they do in iron.", "r²SCAN puts the magnetic metals Cr, Fe and Co too low in energy beside many of their compounds, so one that has been made can seem unstable, most of all where that element is among its competing phases.", "In our tests r²SCAN made most magnetic metals' net moments too large, a few by over half. A weak moment can be several times too large, and even a large one may not be real."], "caution": "Some of these results are doubtful; see the notes after them.", "values": {"magnetic_order": "ferrimagnetic", "kind_of_order_is_decided_in_this_method": true, "net_moment_μB_per_formula_unit": 7.83, "magnetisation_T": 1.15, "site_moments_μB": {"Mg": -0.1, "Mo": -1.31, "Fe": 2.48}, "spin_polarisation_at_fermi_level_percent": 31, "list_of_orders": [{"order": "the ground state's order (spins opposed in none of the Fe–Fe pairs at 2.40 Å, none at 2.43 Å and all of the Fe–Mo pairs at 2.83 Å)", "energy_meV_per_magnetic_atom": 0}, {"order": "spins opposed in none of the Fe–Fe pairs at 2.40 Å and half at 2.43 Å (no moment on Mo)", "energy_meV_per_magnetic_atom": 58}, {"order": "spins opposed in half of the Fe–Fe pairs at 2.40 Å, none at 2.43 Å and 3/4 of the Fe–Mo pairs at 2.83 Å (0.5 μB on Mo)", "energy_meV_per_magnetic_atom": 75}]}, "structure": {"cell": {"a": 6.827}, "sites": [["Mg", "4a", 0, 0, 0], ["Mo", "4c", 0.25, 0.25, 0.25], ["Fe", "16e", 0.6256, 0.6256, 0.6256]], "relaxed_in": "r²SCAN", "starting_structure": "a calculated one from the Alexandria database"}, "ground_state": {"method": "r²SCAN", "program": "dft", "energy_above_hull_meV_per_atom": 178}, "notes_on_the_results": {"notes": ["By their coarse meshes of k-points, the list's energies can be several meV off.", "Spins are parallel out to 2.43 Å, and opposed in all of the Fe–Mo pairs at 2.83 Å.", "This is the lowest state found from 12 collinear starts. The list's distances and energies, per Mo or Fe atom, are from rougher runs with fewer k-points, on the structure relaxed from parallel spins. Some spins of a parallel start turned over by themselves, so there is no relaxed parallel state to compare with. The list leaves out further states, from +115 up."]}}